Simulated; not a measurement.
{"formula": "Sr3BiP", "space_group": "Pnma", "property": "orbital make-up of the electronic states", "method": {"name": "r²SCAN+rVV10, with Löwdin's projections of the states", "program": "our DFT code", "known_error": "In our tests on 61 crystals, our DFT code and VASP agreed within 0.05 eV on a centre and 1 point on a share nine times in ten, but another choice of orbitals often changes a share by 10 to 60% of itself, and typically moves a centre by 0.1 eV, or by 0.3 for an early metal's d and 0.7 for a metal's p."}, "notes": ["Our DFT code projects the states on free atoms' orbitals, made orthogonal by Löwdin's method, and our own script averages over energy, so counts and shares are approximate.", "A shell's centre is the mean energy of the middle 80% of its filled states, over all its element's atoms, and its marks are the means around their 10% and 90% points. Its count includes its share of the bonds, so a formally empty shell has one too.", "Energies are from the valence-band top, and states are counted down to −17 eV. A shell may have gaps between its marks, so its centre is a mean and needn't be a level. Weight in a distant band can pull a mark far out, and the centre too.", "The shares of the highest filled and the lowest empty state are means over any states that are degenerate with them. Those within 0.3 eV can differ, since a flatter band nearby can outweigh that state.", "The empty d shell of Sr is projected on for the shares, and not for the counts.", "The d shell of Sr is wide enough to take in part of the neighbours' states, so its weight in the filled states can be too high.", "These states are calculated without spin–orbit coupling, which would split Bi 6p.", "The remaining notes are on the crystal's structure and ground state.", "Without spin–orbit coupling, the gap in r²SCAN+rVV10 of a compound of Pb, Bi or Po can be far wider than the real one, as it is in PbTe and Bi₂Te₃.", "With spin–orbit coupling a gap in r²SCAN+rVV10 is usually too narrow, so it needn't be nearer the real one than the gap without."], "caution": "Some of these results are doubtful; see the notes after them.", "structure": {"cell": {"a": 8.311, "b": 11.267, "c": 7.872}, "sites": [["Sr", "4c", 0.043, 0.25, 0.1076], ["Sr", "8d", 0.1959, 0.0546, 0.6923], ["Bi", "4c", 0.4317, 0.25, 0.9802], ["P", "4a", 0, 0, 0]], "relaxed_in": "r²SCAN+rVV10", "starting_structure": "a guess, made by putting other elements into another crystal's structure, and relaxing or resizing it with learned potentials"}, "values": {"filled_shells": {"Bi 6s": {"electrons_per_atom": 1.8, "centre_eV": -9.45, "lower_mark_eV": -9.5, "upper_mark_eV": -9.3}, "Bi 6p": {"electrons_per_atom": 4.9, "centre_eV": -0.84, "lower_mark_eV": -1.8, "upper_mark_eV": -0.3}, "P 3p": {"electrons_per_atom": 5.0, "centre_eV": -1.03, "lower_mark_eV": -1.9, "upper_mark_eV": -0.3}}, "shares_within_0.3_eV_of_the_valence_band_top_percent": {"Bi 6p": 38, "P 3p": 37, "Sr 4d": 22, "the rest": 3}, "shares_within_0.3_eV_of_the_conduction_band_bottom_percent": {"Sr 4d": 25, "Bi 6s": 13, "Bi 6p": 7, "P 3p": 2, "the rest": 52}, "shares_of_the_highest_filled_state_percent": {"P 3p": 40, "Bi 6p": 36, "Sr 4d": 22, "the rest": 2}, "shares_of_the_lowest_empty_state_percent": {"Bi 6s": 17, "Sr 4d": 17, "Bi 6p": 3, "the rest": 63}}, "ground_state": {"method": "r²SCAN+rVV10", "program": "our DFT code", "energy_above_hull_meV_per_atom": 0, "magnetic_order": "none"}, "notes_on_the_results": {"notes": ["The rest of the states lies in shells that aren't named, such as most elements' outer s, or in no orbital, as between the atoms. At the conduction-band bottom it is so large that the named shells are a poor description. Most metals' empty p shells aren't projected on, so their neighbours' counts and shares take in part of that weight."]}, "run_times": {"this_property": ["Our DFT code, r²SCAN+rVV10 single point with density of states, 2 runs (20 atoms, 36 k-points, 245-point k-mesh for the density of states): 55 to 56 s each on 16 vCPUs (AMD EPYC).", "Of these, the runs added for the analysis of the shells (methods run: r²SCAN+rVV10) used 15 vCPU-minutes.", "Of these, the runs added for the analysis of the band edges (methods run: r²SCAN+rVV10) used 15 vCPU-minutes.", "A calculation may also rest on runs that weren't added for it."]}}